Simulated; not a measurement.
{"formula": "C12H30IKN6O6", "space_group": "R-3", "property": "relaxed structure and formation energy", "method": {"name": "r²SCAN+rVV10", "program": "dft", "known_error": "On molecular and organic crystals with hydrogen in our tests, none with a Hubbard U, it put 14 formation energies 0.1 eV per atom below their measured enthalpies, and made volumes 5% too small, on average. Its competing phases and elements may have used any of our builds. Put on one zero, their energies agreed within 0.13 meV per atom in nine of ten, but about one magnetic run in fifty ended in another state."}, "notes": ["The values with spin–orbit coupling rest on a further run, with no atom moved. All the others leave it out.", "The hull is built from a list of measured and predicted phases of these elements, in the same method. Most of those were relaxed by a learned potential and then loosely by DFT, which in a few left the potential's cell as it was.", "The formation energy leaves out zero-point energy, which matters with so much hydrogen, and in our tests those of compounds rich in N–H bonds lay 0.06 to 0.19 eV per atom below their measured enthalpies.", "The cohesive energy is relative to free atoms, and not to free molecules.", "An organic compound can lie far above the hull and still keep, since its bonds change only over high barriers.", "The groups are judged by their atoms' distances, and leave out bonds to metals.", "A label such as C1 counts that element's sites, in the structure's order.", "Our list of phases has no other structure of this formula, so none was compared.", "In a crystal of molecules, the gap in r²SCAN+rVV10 was typically 35 to 45% narrower than by G₀W₀ in our tests.", "With spin–orbit coupling a gap in r²SCAN+rVV10 is usually too narrow, so it needn't be nearer the real one than the gap without."], "structure": {"cell": {"a": 10.794, "c": 15.32}, "sites": [["K", "3a", 0, 0, 0], ["C", "18f", 0.0272, 0.1471, 0.2479], ["C", "18f", 0.0279, 0.1495, 0.7798], ["O", "18f", 0.0331, 0.1761, 0.8706], ["N", "18f", 0.0489, 0.284, 0.2148], ["H", "18f", 0.0352, 0.5665, 0.0906], ["H", "18f", 0.0263, 0.1493, 0.3195], ["H", "18f", 0.0371, 0.2708, 0.8787], ["H", "18f", 0.0464, 0.2465, 0.7448], ["H", "18f", 0.0441, 0.4525, 0.8172], ["I", "3b", 0, 0, 0.5]], "relaxed_in": "r²SCAN+rVV10", "before_relaxation": {"source": "a measured one from the Crystallography Open Database", "space_group": "R-3", "cell": {"a": 10.915, "c": 15.43}, "sites": [["K", "3a", 0, 0, 0], ["C", "18f", 0.0268, 0.1454, 0.2472], ["C", "18f", 0.0275, 0.148, 0.7803], ["O", "18f", 0.0325, 0.1738, 0.8711], ["N", "18f", 0.0472, 0.2815, 0.2154], ["H", "18f", 0.0173, 0.5656, 0.0935], ["H", "18f", 0.0275, 0.1495, 0.312], ["H", "18f", 0.0366, 0.2497, 0.8793], ["H", "18f", 0.0437, 0.2356, 0.7497], ["H", "18f", 0.0473, 0.4475, 0.8281], ["I", "3b", 0, 0, 0.5]]}}, "values": {"formation_energy_eV_per_atom": -0.425, "energy_above_hull_meV_per_atom": 141, "cohesive_energy_eV_per_atom": 4.19, "band_gap_eV": 4.04, "gap_is_direct": false, "least_direct_gap_eV": 4.11, "density_g_per_cm3": 1.68, "volume_Å3_per_atom": 9.2, "magnetic_order": "none", "formation_energy_with_spin_orbit_eV_per_atom": -0.425, "band_gap_with_spin_orbit_eV": 3.84, "least_direct_gap_with_spin_orbit_eV": 3.87, "covalent_groups_of_non_metals_per_formula_unit": {"C6H15N3O3": 2}, "dimensions_of_bonding": 0, "is_polar": false, "nearest_neighbours_Å": {"O–H": 1.01, "N–H": 1.02, "C–H": 1.1, "K–O": 2.64, "H–I": 3.07}, "neighbours": {"K": "6 O at 2.64 Å", "C1": "1 H at 1.10 Å, 1 N at 1.47 Å and 2 C at 1.53 and 1.54 Å", "C2": "1 H at 1.10 Å, 1 O at 1.42 Å and 2 C at 1.53 and 1.54 Å", "O": "1 H at 1.01 Å, 1 C at 1.42 Å and 1 K at 2.64 Å", "N": "2 H at 1.02 Å (105° apart) and 1 C at 1.47 Å", "H1": "1 N at 1.02 Å, facing 1 I at 3.07 Å (N–H···I 129°)", "H2 and H4": "1 C at 1.10 Å", "H3": "1 O at 1.01 Å, facing 1 N at 1.67 Å (O–H···N 174°)", "H5": "1 N at 1.02 Å, with 1 O to the side at 2.35 Å (N–H···O 108°)", "I": "12 H (6 at 3.07 and 6 at 3.14 Å)"}, "lowest_mixture_of_other_formulas": [{"formula": "NH3·H2O", "space_group": "Pbca", "share_of_atoms": 0.75, "formation_energy_eV_per_atom": -0.675}, {"formula": "C", "share_of_atoms": 0.214}, {"formula": "KI", "space_group": "Fm-3m", "share_of_atoms": 0.036, "formation_energy_eV_per_atom": -1.693, "structure_is_from": "the Materials Project"}], "energy_above_that_mixture_meV_per_atom": 141}, "measured": ["Measured at 123 K: a = 10.915 Å and c = 15.430 Å (Neis et al., Acta Crystallographica C, 2014; COD 2019570). The relaxed volume is 2.9% smaller. In the measured cell, the relaxed fractional coordinates put every atom but H within 0.03 Å of its measured place, and every H within 0.23 Å. A measured place of H is often rough, above all where it was found with X-rays, which hardly see H and put it too near the atom that it is bonded to."], "notes_on_the_results": {"notes": ["DFT reaches this structure both by itself and after a learned potential has taken the relaxation's first steps. No distortion of lower symmetry was looked for, except any that an order of spins or orbitals brings, so the crystal may be unstable against one.", "The strongest bonds, judged by their lengths, form separate KC₁₂O₆N₆H₃₀ groups and single I atoms, and the shortest contact between those is N–H at 1.67 Å. That joins two of one kind of part, and not parts of different kinds. Between atoms other than H it is O–N at 2.68 Å.", "The formation energy is relative to bcc K, graphite, O₂ molecules, N₂ molecules, H₂ molecules and solid I₂.", "No moments survive from a start with parallel spins.", "The band gap is indirect, from the zone-boundary point k = (0.5, 0, 0.5) to Γ. The least direct gap lies at Γ. Here k is in the reciprocal axes of the conventional cell."]}, "run_times": {"relaxation_and_ground_state": ["The learned potential PET-MAD, first guess at the structure, which DFT may not use (56 atoms): 24 s on 4 vCPUs (AMD EPYC).", "r²SCAN+rVV10 single point, 3 runs (56 atoms, 3×3×3 k-mesh): from 6 s to 10 s (spin-polarised) on 16 vCPUs (AMD EPYC), summing to 25 s.", "r²SCAN+rVV10 relaxation, 4 runs (56 atoms): from 14 s (3×3×3 k-mesh, 8 steps) to 20 s (3×3×3 k-mesh, 12 steps) on 16 vCPUs, summing to 63 s.", "r²SCAN+rVV10 single point with band energies, 2 runs (56 atoms, 3×3×3 k-mesh): 12 s (bands at 31 k-points) and 13 s (bands at 35 k-points) on 16 vCPUs (AMD EPYC).", "r²SCAN+rVV10+SOC single point with band energies, 2 runs (56 atoms, 3×3×3 k-mesh): 14 s (with a search for the band edges over many further k-points) and 17 s (bands at 9 k-points) on 16 vCPUs (AMD EPYC).", "Together these used 40 vCPU-minutes."]}}